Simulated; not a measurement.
{"series": "dissociative adsorption, as the site changes (reaction: GaCl₃(g) → GaCl₂* + Cl*; crystal: Si; face: (001)-2×1; cover of the other sites: H)", "what_changes": "the site", "about": "These values are gathered from the members' own records, and the series may have further members that aren't given here. A pair of members is compared in the methods that have both. The methods disagree on it if two put it in opposite orders, each by more than any stated margin, and it's otherwise too close to tell if one is within that margin. Signs are counted likewise. A percentage is null where the mean size is within the margin. Agreement between methods doesn't show that they're right.", "quantities": [{"quantity": "the reaction energy, in eV", "methods_and_checks": [{"for": ["at neighbouring atoms of two dimers in one row (bare Si and bare Si)"], "about": "Plane-wave PAW DFT on slabs in the DFT code, with no zero-point terms. A learned potential proposed the structures, r²SCAN+rVV10 converged them, and any other method is a single point on those. This sort of step missed our check against measurements. Against 3 measured activation energies of hydrides' and HCl's sticking on Si(001) and Ge(001), with zero-point terms added and the lowest of our mechanisms for each, r²SCAN+rVV10 was off by 0.33 eV on average (98% of their mean size), and too low in each. On the same structures the error was 0.26 eV (77%) in HSE06-D3(BJ), 0.21 eV (62%) in rev-vdW-DF2, 0.19 eV (57%) in RPBE. An apparent activation energy of sticking is only a rough measure of the saddle's energy from the gas. RPBE has no dispersion term, so can put a state that dispersion binds, as it does a large adsorbed molecule, far too high. The methods' agreement is therefore also counted without it."}, {"for": ["at the two atoms of one dimer (bare Si and bare Si)"], "about": "Plane-wave PAW DFT on slabs in the DFT code, with no zero-point terms. A learned potential proposed the structures, r²SCAN+rVV10 converged them, and any other method is a single point on those. This sort of step missed our check against measurements. Against 3 measured activation energies of hydrides' and HCl's sticking on Si(001) and Ge(001), with zero-point terms added and the lowest of our mechanisms for each, r²SCAN+rVV10 was off by 0.33 eV on average (98% of their mean size), and too low in each. On the same structures the error was 0.26 eV (77%) in HSE06-D3(BJ), 0.21 eV (62%) in rev-vdW-DF2, 0.19 eV (57%) in RPBE. An apparent activation energy of sticking is only a rough measure of the saddle's energy from the gas. RPBE has no dispersion term, so can put a state that dispersion binds, as it does a large adsorbed molecule, far too high. The methods' agreement is therefore also counted without it. A value “on a cluster” is a hybrid's on the slab, corrected to the named method on a cluster that is cut from it, and so isn't independent of that hybrid's."}], "members": [{"member": "at neighbouring atoms of two dimers in one row (bare Si and bare Si)", "r²SCAN+rVV10": -2.97, "HSE06-D3(BJ)": -3.16, "rev-vdW-DF2": -2.99, "RPBE": -2.26, "ωB97M-V": -3.35}, {"member": "at the two atoms of one dimer (bare Si and bare Si)", "note": "Its own record lists a doubt. A deeper minimum, in which a bond had already parted, isn't counted.", "r²SCAN+rVV10": -2.85, "HSE06-D3(BJ)": -2.99, "rev-vdW-DF2": -2.67, "RPBE": -2.0, "ωB97M-V on a cluster": -2.96}], "agreement": {"margin": 0.03, "all methods but RPBE and ωB97M-V on a cluster": {"on_each_member's_sign": {"agree": 2, "disagree": 0}, "on_each_pair's_order": {"agree": 1, "disagree": 0}}, "all methods": {"on_each_member's_sign": {"agree": 2, "disagree": 0}, "on_each_pair's_order": {"agree": 1, "disagree": 0}}, "HSE06-D3(BJ) against r²SCAN+rVV10": {"on_each_member's_sign": {"agree": 2, "disagree": 0}, "on_each_pair's_order": {"agree": 1, "disagree": 0}, "mean_difference": -0.165, "mean_absolute_difference_as_percent_of_the_mean_size": 5.7, "mean_absolute_difference_in_changes_between_members_as_percent_of_their_mean_size": 41.7}, "rev-vdW-DF2 against r²SCAN+rVV10": {"on_each_member's_sign": {"agree": 2, "disagree": 0}, "on_each_pair's_order": {"agree": 1, "disagree": 0}, "mean_difference": 0.08, "mean_absolute_difference_as_percent_of_the_mean_size": 3.4, "mean_absolute_difference_in_changes_between_members_as_percent_of_their_mean_size": 166.7}, "RPBE against r²SCAN+rVV10": {"on_each_member's_sign": {"agree": 2, "disagree": 0}, "on_each_pair's_order": {"agree": 1, "disagree": 0}, "mean_difference": 0.78, "mean_absolute_difference_as_percent_of_the_mean_size": 26.8, "mean_absolute_difference_in_changes_between_members_as_percent_of_their_mean_size": 116.7}}}]}